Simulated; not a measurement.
{"material": "amorphous SiO₂/largely crystalline HfO₂ with an oxide layer of 50% Sn and 50% W, at 10.9×10¹⁴ cations/cm²", "family": "thinner and thicker dipole layers between amorphous silica and largely crystalline hafnia", "design": {"dopant": "W", "codopant": "Sn", "share": 50, "cations": 12}, "added_cations_1e14_per_cm2": {"Sn": 5.44, "W": 5.44}, "method": "Learned potentials made this structure. NEP89 quenched the two films, and PET-MAD relaxed them, and then, with every mass set to 25 u, melted the middle of the stack at 5000 K, held it at 3200 K for 4.5 ps, cooled it to 1400 K in 9 ps and then to 100 K, and relaxed it. r²SCAN at 500 eV (PAW, Γ point, dipole correction) then relaxed it for up to 12 steps, towards 0.12 eV/Å. Atoms tagged 0 stayed where the potentials put them, and those tagged 2 moved as one body. The undoped stacks' and crystalline oxides' values were calculated beforehand in the DFT code, with the same PAW files. A threshold shift is the vacuum step of a blank, which is the same stack with a layer of HfO₂, less this stack's. The blank's layer has as many cations as this one. What HSE06 adds to the blank is taken from a blank with eight. No cell was tested for whether bonds still join the silica to the hafnia.", "check_against_measurements": "At this dose the method failed its check. With La, Al and Y, mean shifts from the blank were 0.37 V off, where predicting no shift gives 0.29, though the three came out in the measured order. From the stack with no layer, which wasn't the check's zero, they were 0.20 V off. The measured values were interpolated or scaled from other doses, and the other elements and quantities are unchecked at this one. No measured shift was compared for Sn. No measured shift was compared for W.", "limits": "There is no silicon channel, gate metal or fixed charge, and the layer was put at the interface by hand. The potentials have no explicit long-range electrostatics. PET-MAD's energies favour large dipoles more than r²SCAN's do, so it probably exaggerates differences between layers. The slab's free faces can set its gap. The melt's height is fixed by an assumed volume for each oxide, which the added thickness mostly repeats.", "note": "This is one small glass. Its step scatters from glass to glass by 0.6 to 1.2 V, depending on the layer, so only the mean of many is a prediction. A state's shares are as the DFT code divides it among the atoms, and another division would give other shares.", "zero_of_the_shifts": "The blank only adds HfO₂ to HfO₂, which should shift nothing, yet its vacuum step lies 0.41 ± 0.05 V from that of the stack with no layer, for an unknown cause. So the zero of these shifts is unsure by about that much, and those from the blank were mostly more negative than the measured ones.", "threshold_shift_of_all_cells_V": {"mean": -0.424, "standard_error": 0.084, "cells": 115, "mean_from_the_stack_with_no_layer": -0.031}, "r2SCAN": {"vacuum_step_hafnia_less_silica_eV": -1.152, "slab_gap_eV": 2.742, "highest_filled_state_shares": {"O": 0.95, "Si": 0.0, "Hf": 0.04, "Sn": 0.0, "W": 0.0}, "lowest_empty_state_shares": {"O": 0.4, "Si": 0.0, "Hf": 0.03, "Sn": 0.02, "W": 0.55}, "threshold_shift_V": -0.793, "largest_force_left_eV_per_angstrom": 0.108, "dopants": {"Sn": {"effective_coordination_number": 4.77, "oxygen_bond_angstrom": 2.013, "share_of_its_oxygens_on_Si": 0.17, "share_of_its_oxygens_on_Hf": 0.55}, "W": {"effective_coordination_number": 4.37, "oxygen_bond_angstrom": 1.822, "share_of_its_oxygens_on_Si": 0.04, "share_of_its_oxygens_on_Hf": 0.46}}, "Si_O_Si_bridges": 45, "oxygens_on_one_Si": 6, "O_O_bonds": 0}, "structure_from_the_learned_potentials": {"cell_angstrom": [10.5, 10.5, 32.0], "elements": "O O O O O Si Si O O O O O O O Si O O Si O O O Si Si Si Si O O Si O O O Si O Si O O O O O O O Si O O O Si O Si O O Si Si O O Si O Si O O Si Si O O O Si O Si O O Si O Si Hf Hf Hf Hf Hf O O O O Hf O O Hf O Hf Hf Hf O O O O Hf O Hf O O O O O O O O O O O O O O O Hf Hf O Hf O Hf O O O Hf O Hf O O O O Hf O Hf O Hf Hf Hf O O O O O O O O O Hf Sn O O W Sn O O O Sn O O W Sn O Sn O O W O O O O O O O W O O O W O Sn O O O O O O O O W O", "tags": "111011110011111000011110100010110000011011011000010000010010110001100001212121212122212122111222111222212211211212212212111122111111212212212211111111111111111111111111111111111111111111", "positions_angstrom": [[3.457, 8.787, 12.787], [2.538, 7.728, 10.585], [2.106, 4.801, 10.228], [6.349, 4.383, 5.884], [6.949, 8.965, 9.415], [3.521, 7.461, 11.86], [1.932, 5.006, 11.834], [5.035, 7.102, 11.484], [3.03, 7.819, 6.236], [0.044, 4.913, 8.614], [10.302, 0.425, 9.846], [4.853, 3.25, 12.415], [7.286, 2.31, 12.506], [6.745, 4.957, 11.688], [2.582, 9.999, 13.414], [4.617, 9.996, 6.404], [5.6, 1.878, 5.89], [1.66, 4.864, 8.67], [2.139, 3.711, 7.638], [2.924, 6.107, 12.484], [7.554, 7.535, 11.563], [6.284, 3.362, 11.747], [2.479, 8.934, 9.527], [7.954, 4.515, 6.148], [6.443, 6.43, 11.062], [3.749, 8.804, 8.585], [10.024, 2.492, 7.57], [2.183, 3.877, 6.017], [6.285, 2.881, 10.182], [4.959, 3.397, 7.963], [0.993, 9.814, 13.161], [8.245, 1.006, 12.54], [3.728, 3.622, 5.587], [8.817, 10.15, 6.284], [9.662, 0.844, 5.552], [1.021, 2.878, 5.422], [1.15, 9.013, 8.582], [2.121, 3.651, 12.63], [6.479, 6.413, 9.426], [2.187, 6.271, 8.075], [0.428, 5.656, 12.222], [2.738, 1.267, 10.937], [5.723, 0.973, 8.362], [9.428, 8.577, 10.118], [2.547, 10.278, 10.39], [6.803, 7.678, 8.435], [1.872, 5.429, 5.609], [10.202, 9.527, 9.066], [5.679, 7.827, 7.266], [3.005, 0.96, 12.592], [5.149, 3.364, 6.335], [10.038, 2.383, 5.942], [9.385, 9.998, 7.785], [8.171, 4.303, 7.763], [5.798, 0.552, 6.78], [3.891, 1.956, 10.053], [9.48, 3.697, 8.511], [8.848, 3.365, 5.402], [9.72, 1.55, 12.113], [4.233, 8.568, 7.071], [7.933, 8.885, 10.726], [9.429, 2.989, 9.972], [7.244, 10.468, 6.401], [8.555, 5.945, 5.631], [9.135, 7.288, 6.351], [1.402, 2.138, 10.706], [5.201, 2.299, 9.151], [8.223, 7.359, 7.71], [0.26, 7.228, 6.528], [1.817, 6.752, 6.564], [8.934, 8.699, 5.549], [10.326, 1.793, 10.643], [0.902, 1.38, 26.162], [4.461, 4.83, 22.369], [3.497, 3.13, 25.077], [0.776, 8.159, 22.718], [8.745, 6.63, 25.054], [3.784, 3.01, 22.845], [2.381, 4.879, 24.782], [1.926, 1.037, 21.108], [7.626, 4.881, 24.769], [2.587, 8.775, 19.511], [4.868, 3.134, 26.551], [7.31, 10.124, 26.587], [6.162, 1.378, 26.173], [8.935, 0.104, 22.88], [3.498, 6.632, 25.074], [1.987, 1.752, 19.194], [8.743, 10.13, 25.053], [2.054, 3.128, 26.598], [3.945, 2.164, 19.769], [2.439, 8.222, 21.442], [8.976, 8.416, 18.985], [6.162, 4.88, 26.171], [10.112, 3.13, 26.529], [0.907, 4.878, 26.164], [4.193, 9.891, 20.441], [4.923, 10.048, 17.313], [5.143, 4.745, 20.223], [4.907, 1.386, 24.592], [4.908, 8.38, 24.59], [7.311, 6.63, 26.585], [2.053, 6.63, 26.591], [3.864, 10.196, 22.996], [7.627, 8.379, 24.766], [10.154, 1.383, 24.572], [0.98, 3.168, 22.652], [8.535, 3.065, 22.921], [10.155, 8.384, 24.574], [1.166, 10.03, 23.137], [4.156, 4.515, 14.903], [6.164, 8.378, 26.169], [9.558, 3.159, 19.337], [7.31, 3.131, 26.587], [0.906, 8.381, 26.162], [9.844, 4.756, 20.734], [3.496, 10.133, 25.074], [4.866, 10.133, 26.546], [0.078, 1.706, 18.26], [2.052, 10.131, 26.595], [5.881, 6.534, 19.723], [8.659, 6.807, 22.773], [7.849, 1.442, 21.763], [6.448, 8.473, 18.716], [10.113, 6.631, 26.528], [4.866, 6.632, 26.55], [0.856, 6.063, 22.484], [8.27, 8.119, 21.143], [9.871, 8.923, 16.32], [3.905, 1.299, 21.752], [6.341, 5.14, 22.381], [8.188, 4.914, 22.053], [8.744, 3.131, 25.054], [0.278, 1.122, 22.556], [2.379, 1.382, 24.779], [10.155, 4.878, 24.576], [9.655, 1.651, 20.82], [2.382, 8.384, 24.781], [4.905, 4.885, 24.591], [5.923, 7.851, 21.368], [10.11, 10.136, 26.528], [7.626, 1.38, 24.776], [9.515, 8.04, 13.718], [5.982, 10.27, 19.534], [3.472, 0.62, 16.451], [4.333, 1.73, 15.088], [1.213, 6.788, 14.816], [9.941, 7.785, 17.698], [4.328, 8.432, 22.336], [2.778, 9.963, 15.018], [7.626, 3.258, 20.488], [9.383, 5.332, 14.756], [5.151, 8.063, 17.222], [5.867, 1.366, 21.354], [5.167, 3.633, 17.483], [10.38, 6.462, 13.815], [5.847, 3.077, 19.282], [3.762, 6.62, 22.987], [3.506, 2.973, 13.834], [7.536, 10.0, 20.775], [10.182, 8.534, 21.206], [1.093, 4.544, 21.537], [7.772, 6.333, 20.301], [1.111, 3.466, 19.858], [2.351, 2.167, 17.172], [1.074, 7.723, 18.455], [9.136, 2.874, 15.674], [6.612, 1.377, 18.665], [8.42, 0.325, 13.998], [0.534, 2.531, 16.368], [1.502, 3.237, 15.088], [3.097, 5.361, 17.303], [4.744, 6.965, 15.709], [8.538, 4.442, 16.397], [6.969, 4.727, 15.742], [10.058, 9.893, 14.51], [0.305, 0.864, 15.655], [7.802, 10.289, 11.518], [2.774, 4.942, 21.123], [5.896, 6.128, 17.777], [9.153, 6.259, 17.182], [2.415, 10.367, 18.304], [10.462, 4.034, 17.389], [3.987, 7.587, 18.906], [4.593, 5.114, 16.532], [8.016, 3.862, 18.064]]}, "structure_after_r2SCAN": {"cell_angstrom": [10.5, 10.5, 32.0], "elements": "O O O O O Si Si O O O O O O O Si O O Si O O O Si Si Si Si O O Si O O O Si O Si O O O O O O O Si O O O Si O Si O O Si Si O O Si O Si O O Si Si O O O Si O Si O O Si O Si Hf Hf Hf Hf Hf O O O O Hf O O Hf O Hf Hf Hf O O O O Hf O Hf O O O O O O O O O O O O O O O Hf Hf O Hf O Hf O O O Hf O Hf O O O O Hf O Hf O Hf Hf Hf O O O O O O O O O Hf Sn O O W Sn O O O Sn O O W Sn O Sn O O W O O O O O O O W O O O W O Sn O O O O O O O O W O", "tags": "111011110011111000011110100010110000011011011000010000010010110001100001212121212122212122111222111222212211211212212212111122111111212212212211111111111111111111111111111111111111111111", "positions_angstrom": [[3.521, 8.834, 12.771], [2.541, 7.763, 10.602], [2.147, 4.819, 10.204], [6.349, 4.383, 5.884], [6.951, 8.964, 9.418], [3.56, 7.503, 11.849], [1.953, 5.086, 11.789], [5.065, 7.151, 11.452], [3.03, 7.819, 6.236], [0.044, 4.913, 8.614], [10.297, 0.427, 9.845], [4.818, 3.325, 12.319], [7.248, 2.333, 12.486], [6.76, 4.976, 11.668], [2.656, 10.07, 13.368], [4.617, 9.996, 6.404], [5.6, 1.878, 5.89], [1.66, 4.864, 8.67], [2.139, 3.711, 7.638], [2.984, 6.136, 12.466], [7.576, 7.536, 11.557], [6.276, 3.394, 11.706], [2.479, 8.951, 9.523], [7.954, 4.515, 6.148], [6.46, 6.445, 11.049], [3.749, 8.804, 8.585], [10.024, 2.492, 7.57], [2.183, 3.877, 6.017], [6.3, 2.882, 10.156], [4.959, 3.397, 7.963], [1.07, 9.882, 13.098], [8.203, 1.036, 12.524], [3.728, 3.622, 5.587], [8.817, 10.15, 6.284], [9.662, 0.844, 5.552], [1.021, 2.878, 5.422], [1.15, 9.013, 8.582], [2.083, 3.725, 12.586], [6.487, 6.412, 9.417], [2.187, 6.271, 8.075], [0.476, 5.819, 12.108], [2.744, 1.292, 10.91], [5.723, 0.973, 8.362], [9.432, 8.585, 10.128], [2.557, 10.306, 10.36], [6.803, 7.678, 8.435], [1.872, 5.429, 5.609], [10.202, 9.527, 9.066], [5.679, 7.827, 7.266], [3.058, 1.007, 12.543], [5.149, 3.364, 6.335], [10.038, 2.383, 5.942], [9.385, 9.998, 7.785], [8.171, 4.303, 7.763], [5.798, 0.552, 6.78], [3.879, 1.989, 10.017], [9.48, 3.697, 8.511], [8.848, 3.365, 5.402], [9.698, 1.546, 12.11], [4.233, 8.568, 7.071], [7.937, 8.893, 10.728], [9.421, 2.99, 9.973], [7.244, 10.468, 6.401], [8.555, 5.945, 5.631], [9.135, 7.288, 6.351], [1.39, 2.145, 10.708], [5.203, 2.303, 9.14], [8.223, 7.359, 7.71], [0.26, 7.228, 6.528], [1.817, 6.752, 6.564], [8.934, 8.699, 5.549], [10.319, 1.794, 10.64], [0.983, 1.669, 25.993], [4.559, 5.112, 22.213], [3.578, 3.419, 24.908], [0.874, 8.441, 22.564], [8.826, 6.919, 24.884], [3.892, 3.294, 22.68], [2.461, 5.168, 24.612], [2.034, 1.317, 20.968], [7.706, 5.17, 24.6], [2.716, 8.99, 19.352], [4.948, 3.423, 26.381], [7.39, 10.413, 26.418], [6.242, 1.668, 26.004], [9.015, 0.38, 22.72], [3.578, 6.921, 24.905], [2.094, 2.015, 19.066], [8.824, 10.419, 24.884], [2.135, 3.417, 26.429], [4.055, 2.406, 19.608], [2.531, 8.494, 21.285], [9.093, 8.649, 18.855], [6.243, 5.169, 26.001], [10.193, 3.419, 26.36], [0.987, 5.166, 25.994], [4.293, 10.135, 20.285], [5.017, 10.276, 17.2], [5.243, 5.008, 20.058], [4.988, 1.675, 24.422], [4.988, 8.669, 24.421], [7.392, 6.919, 26.415], [2.133, 6.919, 26.421], [3.957, 10.465, 22.827], [7.707, 8.668, 24.597], [10.235, 1.672, 24.403], [1.089, 3.454, 22.479], [8.624, 3.34, 22.752], [10.236, 8.673, 24.405], [1.254, 10.317, 22.986], [4.296, 4.712, 14.748], [6.244, 8.666, 25.999], [9.638, 3.407, 19.191], [7.391, 3.42, 26.417], [0.987, 8.67, 25.992], [9.931, 4.995, 20.55], [3.576, 10.422, 24.904], [4.947, 10.422, 26.376], [0.175, 1.942, 18.105], [2.132, 10.42, 26.425], [6.002, 6.783, 19.559], [8.729, 7.095, 22.619], [7.934, 1.716, 21.607], [6.588, 8.737, 18.568], [10.194, 6.92, 26.359], [4.947, 6.921, 26.381], [0.918, 6.335, 22.276], [8.36, 8.409, 20.982], [10.02, 9.121, 16.201], [4.005, 1.578, 21.62], [6.444, 5.362, 22.218], [8.294, 5.209, 21.898], [8.824, 3.42, 24.885], [0.365, 1.396, 22.407], [2.46, 1.671, 24.61], [10.235, 5.167, 24.407], [9.744, 1.911, 20.657], [2.462, 8.673, 24.611], [4.986, 5.174, 24.422], [6.016, 8.095, 21.21], [10.191, 10.425, 26.358], [7.706, 1.668, 24.606], [9.524, 8.236, 13.576], [6.073, 10.546, 19.363], [3.516, 0.79, 16.353], [4.367, 1.872, 14.977], [1.275, 7.042, 14.658], [10.058, 7.99, 17.583], [4.426, 8.709, 22.165], [2.845, 10.062, 14.975], [7.713, 3.516, 20.324], [9.482, 5.546, 14.625], [5.326, 8.306, 17.067], [5.953, 1.624, 21.188], [5.264, 3.901, 17.33], [10.441, 6.689, 13.668], [5.944, 3.348, 19.117], [3.855, 6.907, 22.812], [3.519, 3.152, 13.788], [7.627, 10.277, 20.606], [10.261, 8.854, 21.091], [1.193, 4.813, 21.344], [7.884, 6.598, 20.159], [1.21, 3.733, 19.67], [2.444, 2.369, 17.048], [1.19, 7.897, 18.328], [9.213, 3.09, 15.542], [6.71, 1.649, 18.502], [8.384, 0.396, 14.003], [0.608, 2.734, 16.253], [1.626, 3.456, 15.014], [3.193, 5.605, 17.12], [4.851, 7.217, 15.561], [8.626, 4.667, 16.25], [7.067, 4.958, 15.582], [10.111, 10.081, 14.394], [0.385, 1.086, 15.477], [7.782, 10.297, 11.522], [2.879, 5.202, 20.951], [6.028, 6.376, 17.613], [9.253, 6.471, 17.064], [2.483, 10.588, 18.175], [10.559, 4.259, 17.225], [4.125, 7.832, 18.737], [4.695, 5.373, 16.364], [8.091, 4.098, 17.911]]}, "run_times": ["melt and quench of 2 cells with the learned potential PET-MAD, 64 runs (186 atoms): 2,515 to 9,291 s each on 4 vCPUs (AMD EPYC, Intel Xeon).", "r²SCAN relaxation, 127 runs (186 atoms): 167 to 864 s each on 16 vCPUs (AMD EPYC, Intel Xeon).", "HSE06 single point, 4 runs (186 atoms): 613 to 890 s each on 16 vCPUs (AMD EPYC)."]}